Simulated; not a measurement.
{"formula": "PbPa2F11", "space_group": "Ibam", "property": "electric field gradients and quadrupole couplings", "method": {"name": "r²SCAN", "program": "dft", "known_error": "In our tests on 74 crystals, none a known magnet or with a U, 83 quadrupole couplings lay typically 10% from the measured ones, but small ones can be far off, and in four salts with nearly degenerate d orbitals Fe's Mössbauer splittings were mostly 1.6 to 3 times too large."}, "notes": ["The gradients are for atoms at rest. Vzz is the tensor's principal value of largest size. A site's number counts its element's sites in the structure's order.", "Spin–orbit coupling is left out, which can move the gradients at and beside Pb and Pa. In our tests it moved some heavy elements' by next to nothing, and Bi's in Bi₂Se₃ by over half.", "We haven't compared a gradient at Pb with measurement, so the known error doesn't cover it.", "The gradients are those of the magnetic state, whose order, uneven filling of the orbitals or slight distortion can give a site a gradient or an asymmetry that the structure's symmetry forbids. Where it makes a site's atoms differ, the largest is given.", "The remaining notes are on the crystal's structure and ground state.", "Few compounds of Pa have been made, so a missing competing phase is likelier than usual.", "A partly filled 5f shell has several states in r²SCAN, and a calculation can end in one that is up to 0.1 eV per atom above the lowest, with another gap and another ranking of the magnetic orders.", "r²SCAN can give a metal moments that are too large, or that the real one lacks, and can choose the wrong order."], "caution": "Some of these results are doubtful; see the notes after them.", "values": {"sites": {"Pb": {"Vzz_1e21_V_per_m2": 5.44, "asymmetry": 0.55}, "Pa": {"Vzz_1e21_V_per_m2": null}, "F1": {"Vzz_1e21_V_per_m2": 6.65, "asymmetry": 0.51, "Vzz_axis": "towards a neighbouring Pa"}, "F2": {"Vzz_1e21_V_per_m2": 6.3, "asymmetry": 0.08, "Vzz_axis": "towards a neighbouring Pa"}, "F3": {"Vzz_1e21_V_per_m2": 5.06, "asymmetry": 0.28, "Vzz_axis": "towards a neighbouring Pa"}, "F4": {"Vzz_1e21_V_per_m2": 4.69, "asymmetry": 0.24, "Vzz_axis": "at 13° to its shortest bond (to Pa)"}}}, "structure": {"cell": {"a": 8.542, "b": 10.661, "c": 11.596}, "sites": [["Pb", "4a", 0, 0, 0.25], ["Pa", "8j", 0.1457, 0.3189, 0], ["F", "4d", 0.5, 0, 0], ["F", "8j", 0.1297, 0.7157, 0], ["F", "16k", 0.0962, 0.1877, 0.1354], ["F", "16k", 0.2346, 0.0749, 0.3702]], "relaxed_in": "r²SCAN", "starting_structure": "a calculated one from the Alexandria database"}, "ground_state": {"method": "r²SCAN", "program": "dft", "energy_above_hull_meV_per_atom": 25, "magnetic_order": "ferromagnetic", "kind_of_order_is_decided_in_this_method": false}, "notes_on_the_results": {"notes": ["In 10²¹ V/m², Vzz comes out as −26.8 (asymmetry 0.22) at Pa. That isn't given as a value, since the f shell may be partly filled, and this calculation can't be relied on for which of its orbitals are filled.", "By Löwdin's projections, F1's p orbital along the axis of Vzz holds 1.77 electrons, and the two across it 1.88 each on average; F2's p orbital along the axis of Vzz holds 1.77 electrons, and the two across it 1.87 each on average; F3's p orbital along the axis of Vzz holds 1.78 electrons, and the two across it 1.87 each on average. These counts move charge from anions to cations, so they compare only between sites with like neighbours, and to about 0.03 electron. In our tests an imbalance of under 0.2 electron followed the gradient poorly.", "At Pb, a coarser mesh of k-points may change the gradient by up to a quarter, or by 0.04 × 10²¹ V/m² where it is small.", "The remaining notes are on the crystal's structure and ground state.", "The ground state's moments on protactinium are the spins alone, without the orbital moments that spin–orbit coupling brings. The real moments on protactinium, and their order, may be quite different, or they may vanish.", "The magnetic order is undecided, since the lowest states are too close to rank with confidence.", "The ground state's Fermi level lies less than 0.1 eV above a gap of about 3.5 eV, with 2 electrons between them for every 28 atoms, and less than 0.1 eV below a gap of about 0.7 eV, with 2 holes between them for every 28 atoms. r²SCAN puts the filled 5f levels of protactinium too high and the empty ones too low, which can close a gap, and then makes its magnetic order unreliable. Such salts are usually insulators, so the real crystal may well have a gap."]}, "run_times": {"this_property": ["r²SCAN single point with electric field gradients, 2 runs (28 atoms, spin-polarised): 81 s (96 k-points) and 2.5 min (6×6×6 k-mesh) on 16 vCPUs (Intel Xeon).", "r²SCAN single point (28 atoms, 192 k-points, spin-polarised): 67 s on 16 vCPUs (AMD EPYC).", "Together these used 79 vCPU-minutes."]}}